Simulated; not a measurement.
{"formula": "NaAg2CeCl8", "space_group": "P2/m", "property": "orbital make-up of the electronic states", "method": {"name": "r²SCAN+rVV10, with Löwdin's projections of the states", "program": "our DFT code", "known_error": "In our tests on 61 crystals, our DFT code and VASP agreed within 0.05 eV on a centre and 1 point on a share nine times in ten, but another choice of orbitals often changes a share by 10 to 60% of itself, and typically moves a centre by 0.1 eV, or by 0.3 for an early metal's d and 0.7 for a metal's p."}, "notes": ["Our DFT code projects the states on free atoms' orbitals, made orthogonal by Löwdin's method, and our own script averages over energy, so counts and shares are approximate.", "A shell's centre is the mean energy of the middle 80% of its filled states, over all its element's atoms, and its marks are the means around their 10% and 90% points. Its count includes its share of the bonds, so a formally empty shell has one too.", "Energies are from the valence-band top, and states are counted down to −12 eV, or −17 for Ce 5d and Cl 3p. A shell may have gaps between its marks, so its centre is a mean and needn't be a level. Weight in a distant band can pull a mark far out, and the centre too.", "The shares of the highest filled and the lowest empty state are means over any states that are degenerate with them. Those within 0.3 eV can differ, since a flatter band nearby can outweigh that state.", "The rest of the states lies in shells that aren't named, such as most elements' outer s, or in no orbital, as between the atoms. Most metals' empty p shells aren't projected on, so their neighbours' counts and shares take in part of that weight.", "The d shell of Ce is wide enough to take in part of the neighbours' states, so its weight in the filled states can be too high.", "These states are calculated without spin–orbit coupling, which would split Ce 4f.", "The remaining notes are on the crystal's structure and ground state.", "r²SCAN+rVV10 can choose the wrong magnetic order, or give one to a crystal that really has none."], "caution": "The crystal's structure or ground state is in some doubt; see the notes after the results.", "values": {"filled_shells": {"Ag 4d": {"electrons_per_atom": 9.7, "centre_eV": -2.64, "lower_mark_eV": -4.2, "upper_mark_eV": -0.8}, "Ce 5d": {"electrons_per_atom": 1.9, "centre_eV": null, "lower_mark_eV": null, "upper_mark_eV": -1.9}, "Ce 4f": {"electrons_per_atom": 1.0, "centre_eV": -1.77, "lower_mark_eV": -2.9, "upper_mark_eV": -0.6}, "Cl 3p": {"electrons_per_atom": 5.4, "centre_eV": -2.51, "lower_mark_eV": -4.1, "upper_mark_eV": -1.0}}, "shares_within_0.3_eV_of_the_valence_band_top_percent": {"Cl 3p": 56, "Ag 4d": 38, "Ce 4f": 3, "Ce 5d": 1, "the rest": 2}, "shares_within_0.3_eV_of_the_conduction_band_bottom_percent": {"Cl 3p": 53, "Ag 4d": 37, "Ce 4f": 7, "Ce 5d": 1, "the rest": 2}, "shares_of_the_highest_filled_state_percent": {"Cl 3p": 55, "Ag 4d": 38, "Ce 4f": 3, "Ce 5d": 1, "the rest": 3}, "shares_of_the_lowest_empty_state_percent": {"Cl 3p": 53, "Ag 4d": 38, "Ce 4f": 6, "Ce 5d": 1, "the rest": 3}}, "structure": {"cell": {"a": 6.083, "b": 7.798, "c": 6.531, "beta": 94.06}, "sites": [["Na", "1a", 0, 0, 0], ["Ag", "2l", 0.5, 0.2361, 0.5], ["Ce", "1b", 0, 0.5, 0], ["Cl", "2m", 0.2537, 0, 0.3579], ["Cl", "2n", 0.271, 0.5, 0.3502], ["Cl", "4o", 0.2399, 0.2621, 0.8477]], "relaxed_in": "r²SCAN+rVV10", "starting_structure": "a calculated one from the Alexandria database"}, "ground_state": {"method": "r²SCAN+rVV10", "program": "our DFT code", "energy_above_hull_meV_per_atom": 42, "magnetic_order": "antiferromagnetic", "kind_of_order_is_decided_in_this_method": false}, "notes_on_the_results": {"notes": ["Part of Ce 5d lies far down, among the s bands, which pull its lower mark down to −14.8 eV, and can pull its centre too, which comes out at −4.87 eV, so neither is given as a value.", "The remaining notes are on the crystal's structure and ground state.", "The magnetic order is undecided, since the lowest states are too close to rank with confidence.", "In r²SCAN+rVV10, a gap as narrow as this crystal's is often half the real one, or less."]}, "run_times": {"this_property": ["Our DFT code, r²SCAN+rVV10 single point with density of states (24 atoms, 60 k-points, 315-point k-mesh for the density of states, spin-polarised): 2.5 min on 16 vCPUs (Intel Xeon)."]}}